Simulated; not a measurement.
{"formula": "Ta2Ru3", "space_group": "I4/mmm", "property": "Bader charges", "method": {"name": "r²SCAN, with Bader's analysis of the density", "program": "our DFT code", "known_error": "In our tests on over 100 crystals, our DFT code's and VASP's mean charges of an element differed by 0.01 e in the median, and by about 0.3 e at most, in perchlorates, where our DFT code's match a calculation with all the electrons."}, "notes": ["Sites are numbered by element in the order of the structure's list, and are given only where an element's atoms differ by 0.05 e or more.", "A Bader charge is not an oxidation state: in a salt it's usually smaller, and in an alloy it also counts how the atoms share the space.", "Our own script averages the atoms' charges, and gives any maximum of the density on a bond between two like atoms of a non-metal or metalloid to those atoms.", "Electrons between the atoms, as in an electride, count as an atom's unless the density has a maximum there.", "The values leave out spin–orbit coupling."], "caution": "The crystal's structure or ground state is in some doubt; see the notes after the results.", "values": {"mean_charges_e": {"Ta": 1.37, "Ru": -0.91}, "charges_of_unlike_sites_e": {"Ru1": -1.08, "Ru2": -0.83}, "mean_basin_volumes_Å3": {"Ta": 12.7, "Ru": 17.6}}, "structure": {"cell": {"a": 3.165, "c": 15.589}, "sites": [["Ta", "4e", 0, 0, 0.3941], ["Ru", "2a", 0, 0, 0], ["Ru", "4e", 0, 0, 0.1893]], "relaxed_in": "r²SCAN", "starting_structure": "a calculated one, made by putting other elements into a structure from the Materials Project or the Crystallography Open Database and relaxing it with the learned potential PET-OMat"}, "ground_state": {"method": "r²SCAN", "program": "our DFT code", "energy_above_hull_meV_per_atom": 103, "magnetic_order": "ferromagnetic", "kind_of_order_is_decided_in_this_method": false}, "notes_on_the_results": {"notes": ["The remaining notes are on the crystal's structure and ground state.", "The magnetic order is undecided, since the lowest states are too close to rank with confidence. DFT often gives a metal weak moments that the real one lacks, so this one's may not be real."]}, "run_times": {"this_property": ["Our DFT code, r²SCAN single point with Bader charges (5 atoms, 1,152 k-points, spin-polarised): 46 s on 4 vCPUs (AMD EPYC)."]}}